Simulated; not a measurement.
{"formula": "SiS2", "space_group": "I-42d", "property": "point defect", "of": {"defect": "As on Si's site"}, "method": {"name": "r²SCAN supercell at one k-point, searched from several starting structures in PBEsol, corrected for its size, and set against HSE06's band edges", "program": "VASP 6.6.1, with our DFT code for the band edges and the permittivity, and pydefect 0.10.1 for the correction", "known_error": "Twenty donors' levels were 0.15 eV from measured ones on average, but the seven deeper than 0.1 eV were 0.4 off and the worst 1.4; formation energies were 0.5 eV off for Schottky and Frenkel pairs, nearly all in halides, and a like calculation of neutral oxygen vacancies was 0.8 eV off."}, "notes": ["Charges from +1 to −3 were calculated, in a supercell of 48 atoms whose images lie 11.1 Å apart. There, at one mean-value k-point, away from Γ, VASP relaxed 15 defect structures with PBEsol, and then, with r²SCAN, the best at each charge that the defect held. A relaxation stops, often at its first step in the second functional, once it is predicted to gain under 4 meV more in the first or 8 meV in the second, and that gain is counted. One that runs out of steps may have up to 50 meV left. The size correction (after Kumagai and Oba) uses a static permittivity of 6.7 to 7.7 by axis.", "The remaining notes are on the crystal's structure and ground state.", "The measured crystal that matches it was made under high pressure, and may be only metastable at normal pressure.", "A real form can lie above another if it is made at high pressure or temperature. DFT can also misrank two forms, as r²SCAN puts rutile above anatase, and hcp Co above bcc.", "The gap in r²SCAN is typically 20 to 30% too narrow, by our tests."], "caution": "Some of these results are doubtful; see the notes after them.", "structure": {"cell": {"a": 5.553, "c": 8.7}, "sites": [["Si", "4a", 0, 0, 0], ["S", "8d", 0.2177, 0.25, 0.125]], "relaxed_in": "r²SCAN", "starting_structure": "a measured one from the Crystallography Open Database"}, "values": {"host_band_gap_eV": 4.2, "stable_charges": [1, 0, -1], "transition_levels": [{"charges": "+1/0", "above_valence_band_eV": 1.93, "below_conduction_band_eV": 2.28}, {"charges": "0/-1", "above_valence_band_eV": 2.25, "below_conduction_band_eV": 1.95}], "formation_energy_with_fermi_level_at_valence_band_top_eV": {"+1": -0.74, "0": 1.19, "-1": 3.44, "-2": 7.75, "-3": 12.29}, "formation_energy_with_fermi_level_in_mid_gap_eV": 1.19, "growth_for_these_energies": {"favours_the_defect": "most", "chemical_potentials_from_elements_at_0_K_eV": {"As": -0.42, "Si": -2.22}, "in_equilibrium_with": ["elemental S", "solid As₂S₃ from the Materials Project"]}, "unpaired_electrons": {"+1": 0, "0": 1, "-1": 0}, "capture_of_a_carrier": {"charge_before": -1, "captures": "hole", "zero_phonon_line_eV": 2.25, "relaxation_energy_eV": 0.58, "mean_phonon_energy_meV": 36, "huang_rhys_factor": 16.2, "classical_barrier_to_nonradiative_capture_eV": 1.19, "emission_peak_if_radiative_eV": 1.67, "emission_width_at_300_K_eV": 0.44}}, "ground_state": {"method": "r²SCAN", "program": "our DFT code", "energy_above_hull_meV_per_atom": 22, "magnetic_order": "none"}, "notes_on_the_results": {"notes": ["Aligned by the mean electrostatic potential, HSE06's valence-band top lies 0.46 eV below r²SCAN's, and its conduction-band bottom 0.19 eV above r²SCAN's, whose gap is 3.56 eV with the supercell's settings. Unless it is said below, a deep level stays put while those edges move, so its depth changes by that edge's shift.", "At a charge of +1, it has 4 S at 2.21 Å, where Si had 4 S at 2.14 Å. At a charge of 0, with one unpaired electron and 77% of the atoms' spin on three S and one As, it has 4 S at 2.29 to 2.37 Å, where Si had 4 S at 2.14 Å. At a charge of −1, it has 4 S at 2.33 to 2.50 Å, where Si had 4 S at 2.14 Å, and lies 0.4 Å off the site.", "At a charge of −3 it or the atoms near it can rearrange, but the best such structure that was found misses being stable by 0.44 eV where it comes nearest: it has 3 S at 2.32 to 2.77 Å and 1 Si at 2.44 Å, where Si had 4 S at 2.14 Å (of which 1 S is now 2.96 Å away), and lies 0.8 Å off the site, and one S atom has moved 0.9 Å away from the defect's site.", "At a charge of −1 the defect can capture a hole from the valence-band top, which frees 2.25 eV. The atoms then move, by 4.9 amu^½ Å in mass-weighted distance, and give 0.58 eV to phonons, so the emission peaks at 1.67 eV. Of that relaxation, 0.12 eV is the correction for the cell's size, mostly for the ions' polarisation beyond it. The motion and its forces are only those within the cell. By the forces that set off that motion, the phonons' mean energy is 36 meV, and so the Huang–Rhys factor is 16. That makes the band 0.34 eV wide at half its height in the cold, and 0.44 eV at 300 K. The two states' parabolas cross 1.2 eV up, which is the classical barrier to capture without light. Any error in HSE06's gap passes into these energies. Stiff modes rule the phonons' mean energy, so the Huang–Rhys factor is a lower bound. In our tests in GaN, this method's emission peaks were 0.15 to 0.9 eV too low.", "With the Fermi level less than 0.74 eV above the valence-band top, or less than 0.76 eV below the conduction-band bottom, its energy is below zero, so it would form until it had pushed the Fermi level back.", "The size correction reaches 2.4 eV, so the energy at a charge of −3 is less sure. Only the nearest neighbours are listed, so longer bonds may be left out. HSE06 often makes so wide a gap too narrow, by a few tenths of an eV or, in the widest, by over 2 eV, so levels may lie further from one edge or both than is given, and one just inside the true gap may be missed. The edges' error also passes into the formation energies of charged states, and of those with a shallow or localised carrier.", "The remaining notes are on the crystal's structure and ground state.", "The crystal lies 22 meV per atom above another structure of this formula, one built by analogy with a form of GeS₂, in space group P2_1/c, whose strongest bonds, judged by their lengths, form layers."]}, "run_times": {"this_property": ["Our DFT code, r²SCAN single point (6 atoms, 75 k-points): 5 s on 4 vCPUs (AMD EPYC).", "Our DFT code, HSE06 single point with band energies (6 atoms, 75 k-points, bands at 2 k-points): 17 s on 16 vCPUs (AMD EPYC).", "Our DFT code, r²SCAN single point with band energies (6 atoms, 128 k-points, bands at 4 k-points): 5 s on 4 vCPUs (AMD EPYC).", "Our DFT code, r²SCAN DFPT Γ-point phonons, permittivity and Born charges with their ground state (6 atoms, 75 k-points, further k-points of its own for the field's response): 19 s on 4 vCPUs (AMD EPYC).", "pydefect, finite-size charge corrections, 17 runs: 2 s each on 4 vCPUs (Intel Xeon), summing to 34 s.", "Its runs, timed or not, include those on the perfect crystal, and any on an element, but not those behind its hull of competing phases."]}}